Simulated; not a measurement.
{"formula": "C3H18N9O8Ta", "space_group": "Pc", "property": "relaxed structure and formation energy", "method": {"name": "r²SCAN+rVV10", "program": "dft", "known_error": "On molecular and organic crystals with hydrogen in our tests, none with a Hubbard U, it put 14 formation energies 0.1 eV per atom below their measured enthalpies, and made volumes 5% too small, on average. Its competing phases and elements may have used any of our builds. Put on one zero, their energies agreed within 0.13 meV per atom in nine of ten, but about one magnetic run in fifty ended in another state."}, "notes": ["The values with spin–orbit coupling rest on a further run, with no atom moved. All the others leave it out.", "The hull is built from a list of measured and predicted phases of these elements, in the same method. Most of those were relaxed by a learned potential and then loosely by DFT, which in a few left the potential's cell as it was.", "In our tests the cohesive energies of 22 transition metals missed by 0.4 eV per atom on average, and a compound carries its elements' errors in proportion.", "The formation energy leaves out zero-point energy, which matters with so much hydrogen, and in our tests those of compounds rich in N–H bonds lay 0.06 to 0.19 eV per atom below their measured enthalpies.", "The cohesive energy is relative to free atoms, and not to free molecules.", "An organic compound can lie far above the hull and still keep, since its bonds change only over high barriers.", "The groups are judged by their atoms' distances, and leave out bonds to metals.", "A label such as C1 counts that element's sites, in the structure's order.", "The formation energy is relative to bcc Ta, graphite, O₂ molecules, N₂ molecules and H₂ molecules.", "Our list of phases has no other structure of this formula, so none was compared.", "In a crystal of molecules, the gap in r²SCAN+rVV10 was typically 35 to 45% narrower than by G₀W₀ in our tests."], "values": {"formation_energy_eV_per_atom": -0.547, "energy_above_hull_meV_per_atom": 324, "cohesive_energy_eV_per_atom": 4.12, "band_gap_eV": 4.02, "gap_is_direct": false, "least_direct_gap_eV": 4.06, "density_g_per_cm3": 2.18, "volume_Å3_per_atom": 9.56, "magnetic_order": "none", "formation_energy_with_spin_orbit_eV_per_atom": -0.547, "band_gap_with_spin_orbit_eV": 4.02, "least_direct_gap_with_spin_orbit_eV": 4.06, "covalent_groups_of_non_metals_per_formula_unit": {"CH6N3": 3, "O2": 4}, "dimensions_of_bonding": 0, "is_polar": true, "nearest_neighbours_Å": {"N–H": 1.01, "C–N": 1.33, "O–O": 1.49, "Ta–O": 2.01}, "neighbours": {"Ta": "8 O at 2.01 to 2.04 Å", "C1, C2 and C3": "3 N at 1.33 to 1.34 Å", "O1, O2, O3, O4, O5, O6, O7 and O8": "1 O at 1.49 Å and 1 Ta at 2.01 to 2.04 Å (O–O–Ta 67 to 70°)", "N1, N2, N3, N4, N5, N6, N7, N8 and N9": "2 H at 1.01 to 1.03 Å (116 to 121° apart) and 1 C at 1.33 to 1.34 Å", "H1, H2, H3, H5, H6, H7, H8, H9, H10, H11, H13, H14 and H16": "1 N at 1.01 to 1.03 Å, facing 1 O at 1.76 to 1.99 Å (N–H···O 140 to 176°)", "H4, H12, H15 and H17": "1 N at 1.01 Å, facing 1 O at 2.09 to 2.21 Å (N–H···O 136 to 142°)", "H18": "1 N at 1.03 Å, facing 1 O at 1.70 Å (N–H···O 168°)"}, "lowest_mixture_of_other_formulas": [{"formula": "NH4CH2O2N", "space_group": "Ibam", "share_of_atoms": 0.776, "formation_energy_eV_per_atom": -0.731, "structure_is_from": "the Materials Project"}, {"formula": "Ta2O5", "space_group": "C2/c", "share_of_atoms": 0.09, "formation_energy_eV_per_atom": -3.132, "structure_is_by_analogy": true}, {"formula": "N2", "space_group": "P4_2/mnm", "share_of_atoms": 0.068, "formation_energy_eV_per_atom": -0.047, "structure_is_from": "the Materials Project"}, {"formula": "NH3", "space_group": "P2_13", "share_of_atoms": 0.034, "formation_energy_eV_per_atom": -0.365, "structure_is_from": "the Materials Project"}, {"formula": "C3H6N6", "space_group": "P2_1/c", "share_of_atoms": 0.032, "formation_energy_eV_per_atom": -0.23}], "energy_above_that_mixture_meV_per_atom": 324}, "measured": ["Measured at an unlisted temperature: a = 8.572 Å, b = 10.327 Å, c = 10.853 Å and β = 127.21° (Bayot et al., Inorganic Chemistry, 2004; COD 4311619). The relaxed volume is 2.6% smaller. In the measured cell, the relaxed fractional coordinates put every atom but H within 0.14 Å of its measured place, and every H within 0.42 Å. A measured place of H is often rough, above all where it was found with X-rays, which hardly see H and put it too near the atom that it is bonded to.", "Measured: volume 9.81 Å³/atom (293 K, diffraction)."], "structure": {"cell": {"a": 8.418, "b": 10.256, "c": 10.824, "beta": 127.09}, "sites": [["Ta", "2a", -0.0032, 0.2475, 0.0023], ["C", "2a", 0.0767, 0.2199, 0.4911], ["C", "2a", 0.5716, 0.056, 0.0913], ["C", "2a", 0.5815, 0.4048, 0.4684], ["O", "2a", -0.0037, 0.3593, 0.1575], ["O", "2a", 0.0213, 0.1439, 0.8552], ["O", "2a", 0.0751, 0.0907, 0.1402], ["O", "2a", 0.1065, 0.2778, 0.8837], ["O", "2a", 0.0958, 0.4247, 0.0985], ["O", "2a", 0.2544, 0.166, 0.1867], ["O", "2a", 0.71, 0.1959, 0.8907], ["O", "2a", 0.7244, 0.3163, 0.8216], ["N", "2a", 0.04, 0.342, 0.4398], ["N", "2a", 0.0973, 0.1883, 0.6195], ["N", "2a", 0.0949, 0.1272, 0.4142], ["N", "2a", 0.4851, 0.1608, 0.0026], ["N", "2a", 0.4728, 0.3107, 0.4703], ["N", "2a", 0.507, 0.4716, 0.3389], ["N", "2a", 0.526, 0.0153, 0.1827], ["N", "2a", 0.7037, 0.0117, 0.5857], ["N", "2a", 0.7627, 0.4309, 0.5958], ["H", "2a", 0.0469, 0.3641, 0.3515], ["H", "2a", 0.0369, 0.4159, 0.5011], ["H", "2a", 0.0716, 0.1438, 0.3118], ["H", "2a", 0.082, 0.2548, 0.6807], ["H", "2a", 0.1073, 0.0925, 0.6481], ["H", "2a", 0.1148, 0.0327, 0.4476], ["H", "2a", 0.3728, 0.2605, 0.3705], ["H", "2a", 0.3642, 0.2038, 0.9855], ["H", "2a", 0.3606, 0.4582, 0.2482], ["H", "2a", 0.4273, 0.068, 0.189], ["H", "2a", 0.5362, 0.1943, 0.9441], ["H", "2a", 0.5338, 0.2664, 0.5731], ["H", "2a", 0.5885, 0.457, 0.8352], ["H", "2a", 0.591, 0.0667, 0.7486], ["H", "2a", 0.7474, 0.0269, 0.025], ["H", "2a", 0.8044, 0.0715, 0.6755], ["H", "2a", 0.8192, 0.375, 0.6908], ["H", "2a", 0.8351, 0.484, 0.1074]], "relaxed_in": "r²SCAN+rVV10", "before_relaxation": {"source": "a measured one from the Crystallography Open Database", "space_group": "Pc", "cell": {"a": 8.572, "b": 10.327, "c": 10.853, "beta": 127.21}, "sites": [["Ta", "2a", 0, 0.2468, 0], ["C", "2a", 0.076, 0.2209, 0.4946], ["C", "2a", 0.5689, 0.0579, 0.0926], ["C", "2a", 0.5834, 0.4085, 0.4676], ["O", "2a", 0.0018, 0.355, 0.1595], ["O", "2a", 0.0151, 0.1458, 0.8497], ["O", "2a", 0.0745, 0.0886, 0.1336], ["O", "2a", 0.098, 0.2791, 0.8798], ["O", "2a", 0.099, 0.4208, 0.0979], ["O", "2a", 0.2512, 0.1638, 0.1814], ["O", "2a", 0.7189, 0.1934, 0.8934], ["O", "2a", 0.7286, 0.3183, 0.8257], ["N", "2a", 0.0605, 0.3427, 0.449], ["N", "2a", 0.0953, 0.1893, 0.6164], ["N", "2a", 0.0956, 0.1313, 0.4151], ["N", "2a", 0.4823, 0.1595, 0.0023], ["N", "2a", 0.4852, 0.3134, 0.4706], ["N", "2a", 0.5078, 0.4756, 0.3401], ["N", "2a", 0.5206, 0.0148, 0.1788], ["N", "2a", 0.7045, 0.004, 0.5912], ["N", "2a", 0.7581, 0.4393, 0.5937], ["H", "2a", 0.0477, 0.3592, 0.3657], ["H", "2a", 0.0633, 0.405, 0.5029], ["H", "2a", 0.0825, 0.153, 0.3328], ["H", "2a", 0.0988, 0.2482, 0.674], ["H", "2a", 0.1048, 0.109, 0.6411], ["H", "2a", 0.1212, 0.0523, 0.4465], ["H", "2a", 0.3703, 0.2943, 0.3889], ["H", "2a", 0.3916, 0.1992, 0.9989], ["H", "2a", 0.3929, 0.457, 0.2579], ["H", "2a", 0.4303, 0.053, 0.1773], ["H", "2a", 0.5163, 0.1861, 0.9466], ["H", "2a", 0.5355, 0.27, 0.5544], ["H", "2a", 0.5732, 0.462, 0.8389], ["H", "2a", 0.5792, 0.0518, 0.737], ["H", "2a", 0.7362, 0.0243, 0.0345], ["H", "2a", 0.7602, 0.0721, 0.6469], ["H", "2a", 0.8075, 0.3969, 0.678], ["H", "2a", 0.8228, 0.4981, 0.0917]]}}, "notes_on_the_results": {"notes": ["DFT reaches this structure both by itself and after a learned potential has taken the relaxation's first steps. No distortion of lower symmetry was looked for, except any that an order of spins or orbitals brings, so the crystal may be unstable against one.", "The strongest bonds, judged by their lengths, form separate CH₆N₃ and TaO₈ groups, and the shortest contact between those is O–H at 1.70 Å. Between atoms other than H it is O–N at 2.71 Å.", "The relaxed crystal is itself among the listed phases, and the Materials Project or the COD lists a sample in its space group.", "No moments survive from a start with parallel spins.", "The band gap is indirect, from the zone-boundary point k = (0.5, 0, 0) to the zone-boundary point k = (0.5, 0.5, 0). The least direct gap lies at the zone-boundary point k = (0.5, 0.5, 0). Here k is in the reciprocal axes of the conventional cell."]}, "run_times": {"relaxation_and_ground_state": ["The learned potential PET-MAD, first guess at the structure, which DFT may not use (78 atoms): 47 s on 4 vCPUs (AMD EPYC).", "r²SCAN+rVV10 single point, 3 runs (78 atoms): from 11 s (8 k-points) to 36 s (16 k-points, spin-polarised) on 16 vCPUs (Intel Xeon), summing to 81 s.", "r²SCAN+rVV10 relaxation, 3 runs (78 atoms): from 36 s (8 k-points, 9 steps) to 68 s (16 k-points, 9 steps) on 16 vCPUs (Intel Xeon), summing to 2.6 min.", "r²SCAN+rVV10 single point with band energies, 2 runs (78 atoms, 16 k-points): 37 s (bands at 20 k-points) and 77 s (bands at 64 k-points) on 16 vCPUs (Intel Xeon).", "r²SCAN+rVV10+SOC single point with band energies (78 atoms, 8 k-points, bands at 14 k-points): 75 s on 16 vCPUs (Intel Xeon).", "Together these used 2.0 vCPU-hours."]}}